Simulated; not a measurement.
{"formula": "NbNi2Pt6", "space_group": "C2/m", "property": "Bader charges", "method": {"name": "r²SCAN, with Bader's analysis of the density", "program": "our DFT code", "known_error": "In our tests on over 100 crystals, our DFT code's and VASP's mean charges of an element differed by 0.01 e in the median, and by about 0.3 e at most, in perchlorates, where our DFT code's match a calculation with all the electrons."}, "notes": ["Sites are numbered by element in the order of the structure's list, and are given only where an element's atoms differ by 0.05 e or more.", "A Bader charge is not an oxidation state: in a salt it's usually smaller, and in an alloy it also counts how the atoms share the space.", "Our own script averages the atoms' charges, and gives any maximum of the density on a bond between two like atoms of a non-metal or metalloid to those atoms.", "Electrons between the atoms, as in an electride, count as an atom's unless the density has a maximum there.", "The values leave out spin–orbit coupling.", "The remaining notes are on the crystal's structure and ground state.", "r²SCAN can give a metal moments that are too large, or that the real one lacks, and can choose the wrong order."], "caution": "The crystal's structure or ground state is in some doubt; see the notes after the results.", "values": {"mean_charges_e": {"Nb": 1.7, "Ni": 0.27, "Pt": -0.37}, "charges_of_unlike_sites_e": {"Pt1": -0.37, "Pt2": -0.33, "Pt3": -0.42}, "mean_basin_volumes_Å3": {"Nb": 11.2, "Ni": 10.6, "Pt": 16.4}}, "structure": {"cell": {"a": 11.651, "b": 3.84, "c": 6.187, "beta": 108.89}, "sites": [["Nb", "2a", 0, 0, 0], ["Ni", "4i", 0.447, 0, 0.6657], ["Pt", "4i", 0.1058, 0, 0.6681], ["Pt", "4i", 0.2182, 0, 0.3346], ["Pt", "4i", 0.342, 0, 0.9965]], "relaxed_in": "r²SCAN", "starting_structure": "a calculated one from the Alexandria database"}, "ground_state": {"method": "r²SCAN", "program": "our DFT code", "energy_above_hull_meV_per_atom": 46, "magnetic_order": "antiferromagnetic", "kind_of_order_is_decided_in_this_method": false}, "notes_on_the_results": {"notes": ["The remaining notes are on the crystal's structure and ground state.", "The magnetic order is undecided, since the lowest states are too close to rank with confidence."]}, "run_times": {"this_property": ["Our DFT code, r²SCAN single point with Bader charges (18 atoms, 400 k-points, spin-polarised): 94 s on 16 vCPUs (AMD EPYC)."]}}